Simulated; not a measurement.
{"material": "amorphous Sb₅₉Te₄₁", "family": "infrared chalcogenide glasses", "design": {"base": "Te", "second": "Sb", "second_percent": 59, "third": null, "third_percent": 0, "fourth": null, "fourth_percent": 0}, "nominal_atomic_percent": {"Sb": 59.0, "Te": 41.0}, "method": "One cell of this glass, which learned potentials quenched from the melt and DFT then relaxed. One cell's values scatter about the glass's. The melts were cooled under a load, which was chosen to bring six trial glasses near their measured densities. So fast a quench leaves more disorder than a real glass has, and the composition may really crystallise or unmix. The cells were relaxed in r²SCAN+rVV10 at one k-point, without spin, first by VASP and then more tightly by our DFT code, which moved this cell's atoms by up to 0.06 Å. The density, the neighbours, the spectrum and HSE06's levels are our DFT code's, of the cells as it left them. The moduli, the formation energy and any dielectric constant are VASP's, of the cells as VASP had left them. A cell counts as relaxed if no force is over 0.15 eV/Å. A learned potential proposes how the ions follow a strain or a field, and directions in which it slides are pinned. That can leave one cell's modulus a fifth too high. The moduli are Voigt's averages, an upper bound. Neighbours are counted within 0.4 Å of the sum of their covalent radii but not across four-membered rings, and their means are over the atoms. The mean bond length averages each kind of bond's median. The formation energy is from the elements' crystals and molecules, whose runs had their own cutoff and k-meshes, with no correction. The electrons' responses are plain r²SCAN's. The spectrum is our DFT code's, of independent electrons on a 2×2×2 mesh, with the empty bands raised by HSE06's shift. Tauc's line is fitted where α is 100,000 to 400,000 per cm. The index is at 1550 nm, from that spectrum alone. The index leaves out the defects' absorption, below the Tauc gap or under 0.25 eV in r²SCAN. A nearly gapless cell's index can be a fifth from the others'. In plain r²SCAN this cell's gap is 0.30 eV at Γ, but 0.12 eV on the spectrum's mesh, so a gap at Γ overstates its band gap.", "check_against_measurements": {"summary": "Against measurements on chalcogenide films and glasses, this method's mean error, and its root-mean-square error in a change, were: density 3% low and 4% (32 cases, and 1 with no value); Young's modulus 14% low and 20% (32 cases); index 7% high and 11% (18 cases); dielectric constant κ 4% high and 24% (8 cases, and 2 with no value); Tauc gap 22% low and 29% (27 cases). Over amorphous materials of all sorts, they were 1% high and 2% for 50 bond lengths, and 1% high and 13% for 53 coordination numbers. Between like materials the Tauc gap did no better than predicting no change. There were too few cases to judge dielectric constant κ. No formation energy or thermal conductivity was compared. The check didn't have our DFT code's relaxation, spectra and levels, so the errors with those are untested.", "properties": {"density": {"bar": "met", "least_change_taken_as_resolved": "10%"}, "Young's modulus": {"bar": "missed, with an error in a change of 20%, against a bar of 13% and 44% for predicting no change", "least_change_taken_as_resolved": "22%"}, "refractive index": {"bar": "missed, with an error in a change of 11%, against a bar of 3.5% and 22% for predicting no change", "least_change_taken_as_resolved": "13%"}, "mean bond length": {"bar": "missed, with an error in a change of 2.7% among films, against a bar of 2% and 22% for predicting no change", "least_change_taken_as_resolved": "4%"}, "mean coordination number": {"bar": "missed, with an error in a change of 13% (15% among films), against a bar of 10% and 69% for predicting no change", "least_change_taken_as_resolved": "17%"}}, "failed": {"Tauc gap, between like materials": "an error in a change of 29%, against a bar of 9% and 24% for predicting no change"}}, "atoms_in_the_cell": {"Sb": 60, "Te": 42}, "density_g_per_cm3": 6.004, "youngs_modulus_gpa": null, "mean_coordination": 2.765, "mean_bond_length_angstrom": 2.89, "formation_energy_ev_per_atom": 0.043, "refractive_index": 5.543, "tauc_gap_ev": 0.438, "bulk_modulus_gpa": null, "shear_modulus_gpa": null, "hse06_gap_between_levels_at_gamma_ev": 0.412, "failures": ["It gave no response to a field. As VASP had left it, its Born charges missed their sum rule by over 0.1 e an atom, as a stalled run's can, and it is left out."], "structure_from_the_learned_potential": {"cubic_cell_side_angstrom": 14.988, "positions_angstrom": {"Sb": [[4.214, 9.316, 11.46], [13.485, 12.829, 8.857], [10.594, 12.584, 6.97], [13.462, 8.828, 3.339], [3.542, 9.19, 2.494], [10.028, 3.454, 5.782], [14.916, 1.04, 13.261], [4.613, 3.989, 6.078], [11.971, 4.469, 7.668], [11.898, 7.665, 10.437], [5.48, 1.212, 5.714], [8.603, 9.326, 11.91], [7.834, 12.189, 14.206], [12.36, 5.976, 0.258], [7.937, 5.069, 1.381], [8.844, 1.056, 6.908], [10.921, 2.539, 2.014], [8.556, 14.749, 2.341], [4.587, 11.648, 8.787], [0.784, 6.329, 8.448], [4.524, 13.016, 1.884], [14.792, 0.663, 1.633], [2.154, 3.014, 7.349], [3.646, 2.91, 12.013], [13.041, 4.397, 2.625], [12.285, 13.765, 11.352], [1.991, 5.236, 12.443], [14.073, 10.875, 1.397], [5.326, 7.671, 13.556], [7.734, 12.971, 7.393], [14.529, 2.305, 9.662], [3.414, 5.971, 14.844], [6.992, 10.273, 7.931], [12.584, 1.607, 11.691], [8.476, 13.26, 10.239], [12.231, 6.799, 5.917], [2.562, 10.84, 13.316], [10.79, 8.0, 1.684], [6.467, 14.605, 0.309], [1.729, 0.9, 10.98], [1.474, 2.525, 4.587], [8.022, 7.225, 5.011], [2.16, 6.951, 4.66], [11.055, 10.67, 4.805], [7.877, 1.489, 13.226], [6.914, 2.668, 9.285], [3.712, 4.57, 3.36], [0.094, 10.807, 11.774], [1.703, 13.964, 6.671], [5.021, 2.114, 1.764], [4.793, 4.588, 9.908], [2.294, 9.978, 8.086], [2.297, 13.741, 0.108], [12.47, 12.653, 3.134], [9.86, 6.081, 8.93], [6.687, 5.632, 11.876], [0.553, 9.715, 5.215], [0.531, 3.438, 1.433], [8.543, 10.616, 3.286], [1.862, 8.403, 0.288]], "Te": [[1.319, 12.749, 9.299], [0.143, 6.916, 1.992], [5.748, 6.485, 2.852], [10.117, 12.053, 1.342], [13.815, 0.421, 7.702], [3.687, 0.737, 8.179], [1.832, 11.417, 3.037], [10.305, 3.996, 14.629], [3.337, 0.369, 3.959], [10.317, 6.942, 12.611], [7.763, 4.871, 6.763], [1.594, 8.318, 10.539], [9.647, 14.151, 13.198], [5.323, 10.575, 0.684], [14.03, 1.106, 4.355], [14.006, 8.461, 7.651], [3.559, 13.392, 12.606], [10.222, 0.457, 9.337], [14.735, 4.011, 13.721], [7.488, 2.182, 3.614], [13.639, 5.467, 10.484], [0.098, 5.22, 5.659], [3.454, 7.352, 7.188], [3.729, 12.018, 6.061], [8.218, 7.722, 0.385], [9.033, 3.754, 10.823], [9.973, 8.362, 6.954], [14.116, 13.033, 13.426], [2.899, 1.533, 14.88], [6.208, 0.55, 11.13], [10.365, 10.901, 10.33], [7.196, 7.683, 9.975], [6.393, 11.534, 11.726], [13.919, 8.613, 13.185], [12.173, 0.442, 0.618], [7.135, 12.97, 4.058], [6.118, 9.552, 5.382], [6.001, 3.812, 14.513], [10.711, 14.762, 5.166], [11.871, 10.045, 14.544], [14.267, 12.267, 5.636], [10.219, 5.778, 3.574]]}}, "structure_relaxed_by_dft": {"cubic_cell_side_angstrom": 15.187, "positions_angstrom": {"Sb": [[4.228, 9.5, 11.654], [13.842, 12.774, 9.304], [10.776, 12.648, 6.824], [13.594, 8.785, 3.296], [3.653, 9.428, 2.551], [10.424, 3.428, 5.92], [15.16, 1.197, 13.433], [4.738, 4.003, 6.304], [12.192, 4.52, 7.923], [12.181, 7.768, 10.651], [5.535, 1.222, 5.849], [8.749, 9.574, 12.145], [8.164, 12.68, 14.254], [12.348, 6.107, 0.283], [7.928, 5.145, 1.375], [9.206, 0.984, 6.862], [10.999, 2.618, 2.051], [8.598, 15.147, 2.236], [4.753, 11.608, 8.718], [0.753, 6.47, 8.714], [4.686, 13.28, 1.867], [14.854, 0.723, 1.87], [2.193, 3.056, 7.408], [3.57, 3.116, 12.255], [13.016, 4.545, 2.72], [12.564, 13.864, 11.714], [1.903, 5.425, 12.788], [14.188, 10.839, 1.36], [5.279, 7.776, 13.753], [7.937, 13.022, 7.331], [14.662, 2.252, 9.689], [3.432, 6.079, 15.166], [7.169, 10.303, 7.713], [12.802, 1.548, 11.794], [8.593, 13.352, 10.152], [12.504, 6.728, 6.076], [2.562, 11.021, 13.516], [10.74, 8.154, 1.651], [6.44, 14.936, 0.278], [1.734, 1.123, 11.121], [1.466, 2.595, 4.645], [7.927, 7.051, 5.31], [2.319, 6.993, 4.742], [11.128, 10.748, 4.674], [7.9, 1.759, 13.127], [6.686, 2.624, 9.444], [3.823, 4.634, 3.623], [0.023, 10.937, 12.05], [1.626, 13.995, 6.846], [5.079, 2.141, 1.749], [4.824, 4.765, 10.216], [2.478, 9.996, 7.969], [2.388, 13.979, 0.136], [12.657, 12.662, 3.113], [10.14, 6.226, 9.184], [6.761, 5.856, 12.13], [0.496, 9.845, 5.145], [0.328, 3.529, 1.637], [8.743, 10.903, 3.025], [1.941, 8.497, 0.407]], "Te": [[1.484, 12.831, 9.451], [0.193, 6.965, 2.011], [5.773, 6.559, 2.922], [10.449, 12.475, 1.174], [13.967, 0.106, 7.968], [3.64, 0.738, 8.233], [1.76, 11.503, 3.092], [10.366, 4.086, 14.86], [3.516, 0.5, 3.981], [10.534, 6.928, 12.729], [8.019, 4.559, 6.864], [1.629, 8.628, 10.554], [9.788, 14.647, 13.091], [5.335, 10.81, 0.666], [14.189, 1.191, 4.613], [14.159, 8.466, 7.754], [3.469, 13.558, 12.759], [10.431, 0.215, 9.314], [14.87, 4.032, 14.027], [7.539, 2.209, 3.706], [14.024, 5.593, 10.677], [0.265, 5.283, 5.738], [3.781, 7.511, 7.142], [3.799, 12.212, 6.074], [8.184, 7.762, 0.255], [8.906, 3.468, 11.006], [10.146, 8.22, 7.122], [14.36, 13.146, 13.764], [2.729, 1.607, 0.09], [6.037, 0.586, 11.339], [10.426, 11.065, 10.399], [7.318, 7.938, 10.229], [6.557, 11.619, 12.036], [14.112, 8.735, 13.471], [12.368, 0.624, 0.614], [7.385, 13.213, 3.919], [6.52, 9.914, 5.024], [6.052, 3.845, 14.681], [10.936, 14.85, 5.036], [11.929, 10.202, 14.744], [14.392, 12.253, 5.845], [10.048, 6.032, 3.675]]}}, "structure_as_vasp_had_left_it": {"cubic_cell_side_angstrom": 15.187, "positions_angstrom": {"Sb": [[4.253, 9.508, 11.63], [13.86, 12.737, 9.331], [10.785, 12.663, 6.838], [13.58, 8.764, 3.301], [3.646, 9.413, 2.55], [10.412, 3.431, 5.918], [15.144, 1.202, 13.434], [4.739, 4.021, 6.298], [12.191, 4.514, 7.932], [12.194, 7.779, 10.644], [5.526, 1.226, 5.844], [8.769, 9.568, 12.154], [8.18, 12.666, 14.272], [12.361, 6.114, 0.282], [7.929, 5.158, 1.365], [9.184, 0.984, 6.851], [10.985, 2.621, 2.047], [8.599, 15.154, 2.235], [4.769, 11.615, 8.725], [0.775, 6.48, 8.704], [4.69, 13.279, 1.885], [14.842, 0.708, 1.908], [2.186, 3.08, 7.417], [3.581, 3.088, 12.265], [13.008, 4.549, 2.727], [12.567, 13.843, 11.733], [1.918, 5.412, 12.778], [14.217, 10.836, 1.38], [5.295, 7.779, 13.751], [7.934, 13.022, 7.334], [14.657, 2.247, 9.675], [3.444, 6.074, 15.167], [7.182, 10.29, 7.717], [12.784, 1.538, 11.779], [8.591, 13.355, 10.165], [12.488, 6.719, 6.068], [2.596, 11.016, 13.524], [10.751, 8.178, 1.641], [6.438, 14.929, 0.269], [1.726, 1.108, 11.119], [1.438, 2.618, 4.65], [7.897, 7.059, 5.308], [2.314, 7.011, 4.728], [11.153, 10.755, 4.681], [7.901, 1.753, 13.125], [6.69, 2.615, 9.429], [3.81, 4.628, 3.605], [0.039, 10.941, 12.063], [1.619, 14.01, 6.84], [5.063, 2.142, 1.747], [4.82, 4.754, 10.216], [2.476, 10.021, 7.96], [2.372, 13.961, 0.149], [12.696, 12.677, 3.136], [10.129, 6.236, 9.184], [6.773, 5.842, 12.128], [0.489, 9.814, 5.177], [0.328, 3.518, 1.647], [8.767, 10.906, 3.021], [1.933, 8.498, 0.388]], "Te": [[1.507, 12.829, 9.449], [0.194, 6.952, 2.005], [5.762, 6.567, 2.907], [10.47, 12.492, 1.183], [13.973, 0.073, 7.971], [3.628, 0.75, 8.234], [1.755, 11.491, 3.114], [10.364, 4.094, 14.851], [3.495, 0.507, 3.974], [10.538, 6.934, 12.723], [8.013, 4.563, 6.892], [1.629, 8.638, 10.555], [9.799, 14.64, 13.091], [5.351, 10.808, 0.677], [14.146, 1.218, 4.646], [14.149, 8.467, 7.748], [3.477, 13.572, 12.771], [10.435, 0.215, 9.299], [14.866, 4.044, 14.025], [7.523, 2.219, 3.701], [14.03, 5.589, 10.667], [0.255, 5.297, 5.737], [3.775, 7.515, 7.138], [3.8, 12.211, 6.069], [8.176, 7.781, 0.235], [8.914, 3.463, 10.992], [10.132, 8.229, 7.108], [14.377, 13.152, 13.791], [2.7, 1.599, 0.089], [6.048, 0.564, 11.327], [10.439, 11.063, 10.395], [7.322, 7.937, 10.225], [6.563, 11.621, 12.029], [14.114, 8.734, 13.476], [12.371, 0.632, 0.604], [7.382, 13.214, 3.922], [6.532, 9.905, 5.016], [6.045, 3.841, 14.667], [10.921, 14.852, 5.016], [11.934, 10.223, 14.753], [14.389, 12.247, 5.861], [10.025, 6.044, 3.665]]}}, "notes_on_the_results": {"why_null": "Values of youngs_modulus_gpa, bulk_modulus_gpa and shear_modulus_gpa that aren't known to be sound are left out."}, "run_times": ["melt and quench on a learned NEP in LAMMPS, and an anneal on PET-MAD-S 1.6, 6 runs (98 to 102 atoms): 1,273 to 1,365 s each on 4 vCPUs (AMD EPYC).", "r²SCAN+rVV10 relaxation in our DFT code, 4 runs (98 to 102 atoms): 73 to 157 s each on 8 vCPUs (Intel Xeon).", "r²SCAN optical spectrum and HSE06 levels in our DFT code, 4 runs (98 to 102 atoms): 117 to 228 s each on 16 vCPUs (AMD EPYC, Intel Xeon)."]}